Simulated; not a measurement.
{"formula": "Ba4Zn2Si21", "space_group": "Ama2", "property": "band gap", "method": {"name": "HSE06, without phonons or spin–orbit coupling", "program": "dft", "known_error": "In our tests HSE06 closed several narrow gaps, of up to 0.3 eV, and an optical one of 0.75 eV. A zero can also be false where the real crystal has a lower symmetry."}, "structure": {"cell": {"a": 10.367, "b": 14.719, "c": 14.732}, "sites": [["Ba", "4a", 0, 0, 0], ["Ba", "4b", 0.25, 0.1176, 0.3648], ["Ba", "4b", 0.25, 0.25, 0.7406], ["Ba", "4b", 0.25, 0.3742, 0.1093], ["Zn", "4a", 0, 0, 0.4903], ["Zn", "4b", 0.25, 0.125, 0.1165], ["Si", "4b", 0.25, 0.0358, 0.835], ["Si", "4b", 0.25, 0.1535, 0.9526], ["Si", "4b", 0.25, 0.342, 0.5278], ["Si", "4b", 0.25, 0.3735, 0.3666], ["Si", "4b", 0.25, 0.4614, 0.6479], ["Si", "8c", 0.0569, 0.3105, 0.3004], ["Si", "8c", 0.0563, 0.192, 0.182], ["Si", "8c", 0.0648, 0.2492, 0.556], ["Si", "8c", 0.0657, 0.064, 0.7408], ["Si", "8c", 0.0654, 0.2478, 0.9263], ["Si", "8c", 0.0653, 0.4341, 0.7408], ["Si", "8c", 0.1328, 0.097, 0.5888], ["Si", "8c", 0.1319, 0.4001, 0.8927]], "relaxed_in": "r²SCAN", "starting_structure": "a guess, made by putting other elements into another crystal's structure, and relaxing or resizing it with learned potentials"}, "values": {"band_gap_eV": 0.0}, "ground_state": {"method": "r²SCAN", "program": "dft", "energy_above_hull_meV_per_atom": 5, "band_gap_eV": 0.0, "magnetic_order": "none"}, "notes_on_the_results": {"notes": ["The remaining notes are on the crystal's structure and ground state.", "The ground state's Fermi level lies about 0.9 eV above a gap of about 0.3 eV, with 8 electrons between them for every 54 atoms."]}, "run_times": {"this_property": ["HSE06 single point with band energies (54 atoms, 4 k-points, bands at 10 k-points): 1.8 min on 32 vCPUs (Intel Xeon)."]}}